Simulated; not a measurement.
{"formula": "Sr2FeNbO6", "space_group": "I4/m", "property": "infrared spectrum", "method": {"name": "r²SCAN+U (U = 2.5 eV on Fe), from the harmonic vibrations at Γ and the Born charges, with those charges from Berry phases, and with the electronic permittivity in HSE06", "program": "dft", "known_error": "In our tests of r²SCAN on 200 measured infrared and Raman lines of 41 crystals, half of the frequencies were within 1.6% and nine in ten within 7%, soft ones worst, but no intensity was compared with a measurement; none of those tests was on a magnet."}, "notes": ["In our tests HSE06's electronic permittivity was 5% below the measured one in MnO, and 7 to 25% below PBEsol+U's in four oxides.", "By symmetry, the optical modes are 3Ag + 3Bg + 3Eg, seen in Raman spectra alone; 4Au + 5Eu, seen in infrared spectra alone; and Bu, seen in neither.", "Only a few kinds of bond are examined in naming a mode's motion, so it may also stretch others.", "The magnetic order has less symmetry than the atoms, and the modes are averaged over its domains, so any splitting that it causes is left out.", "The lines are at their harmonic, transverse frequencies. Stability away from Γ wasn't calculated. Intensities are areas, averaged over directions and for a mole of the formula as it's written. A relative one has the largest as 100, and is null where symmetry forbids the line. Brackets give the direction of the field that is absorbed. Only the main shares of the kinetic energy are given.", "The remaining notes are on the crystal's structure and ground state.", "In our tests on oxides, the gap in r²SCAN with a U missed measured ones by 0.5 eV on average, and was about as often too wide as too narrow.", "r²SCAN+U can choose the wrong magnetic order, or give one to a crystal that really has none."], "caution": "Some of these results are doubtful; see the notes after them.", "values": {"infrared_active_lines": 9, "strongest_line_cm-1": 207, "its_intensity_km_per_mol": 4486, "total_intensity_km_per_mol": 14619, "highest_polar_longitudinal_frequency_cm-1": 761, "lines": [{"frequency_cm-1": 18, "symmetry": "Eg", "relative_intensity": null, "raman_active": true, "kinetic_energy": "O 94%"}, {"frequency_cm-1": 133, "symmetry": "Eu (⊥ c)", "relative_intensity": 38, "raman_active": false, "kinetic_energy": "Sr 53%, O 37%"}, {"frequency_cm-1": 137, "symmetry": "Eg", "relative_intensity": null, "raman_active": true, "kinetic_energy": "Sr 94%"}, {"frequency_cm-1": 144, "symmetry": "Bg", "relative_intensity": null, "raman_active": true, "kinetic_energy": "Sr 100%"}, {"frequency_cm-1": 161, "symmetry": "Au (∥ c)", "relative_intensity": 11, "raman_active": false, "kinetic_energy": "Sr 57%, O 24%"}, {"frequency_cm-1": 177, "symmetry": "Ag", "relative_intensity": null, "raman_active": true, "kinetic_energy": "O 100%"}, {"frequency_cm-1": 207, "symmetry": "Eu (⊥ c)", "relative_intensity": 100, "raman_active": false, "kinetic_energy": "Fe 43%, O 37%, Nb 16%"}, {"frequency_cm-1": 213, "symmetry": "Au (∥ c)", "relative_intensity": 65, "raman_active": false, "kinetic_energy": "O 48%, Fe 40%"}, {"frequency_cm-1": 247, "symmetry": "Eu (⊥ c)", "relative_intensity": 5, "raman_active": false, "kinetic_energy": "O 97%"}, {"frequency_cm-1": 266, "symmetry": "Bu", "relative_intensity": null, "raman_active": false, "kinetic_energy": "O 100%"}, {"frequency_cm-1": 336, "symmetry": "Au (∥ c)", "relative_intensity": 3, "raman_active": false, "kinetic_energy": "Nb 53%, Fe 40%"}, {"frequency_cm-1": 340, "symmetry": "Eu (⊥ c)", "relative_intensity": 9, "raman_active": false, "kinetic_energy": "Nb 50%, Fe 41%"}, {"frequency_cm-1": 423, "symmetry": "Eg", "relative_intensity": null, "raman_active": true, "kinetic_energy": "O 100%"}, {"frequency_cm-1": 425, "symmetry": "Bg", "relative_intensity": null, "raman_active": true, "kinetic_energy": "O 100%"}, {"frequency_cm-1": 523, "symmetry": "Ag", "relative_intensity": null, "raman_active": true, "kinetic_energy": "O 100%", "motion": "stretches Nb–O and Fe–O"}, {"frequency_cm-1": 527, "symmetry": "Bg", "relative_intensity": null, "raman_active": true, "kinetic_energy": "O 100%", "motion": "stretches Nb–O and Fe–O"}, {"frequency_cm-1": 555, "symmetry": "Eu (⊥ c)", "relative_intensity": 64, "raman_active": false, "kinetic_energy": "O 97%", "motion": "stretches Nb–O and Fe–O"}, {"frequency_cm-1": 562, "symmetry": "Au (∥ c)", "relative_intensity": 31, "raman_active": false, "kinetic_energy": "O 98%", "motion": "stretches Nb–O and Fe–O"}, {"frequency_cm-1": 819, "symmetry": "Ag", "relative_intensity": null, "raman_active": true, "kinetic_energy": "O 100%", "motion": "stretches Nb–O and Fe–O"}]}, "structure": {"cell": {"a": 5.592, "c": 8.012}, "sites": [["Sr", "4d", 0, 0.5, 0.25], ["Fe", "2a", 0, 0, 0], ["Nb", "2b", 0, 0, 0.5], ["O", "4e", 0, 0, 0.2523], ["O", "8h", 0.2149, 0.2895, 0]], "relaxed_in": "r²SCAN+U (U = 2.5 eV on Fe)", "starting_structure": "a calculated one from the Open Quantum Materials Database"}, "ground_state": {"method": "r²SCAN+U", "program": "dft", "energy_above_hull_meV_per_atom": 0, "magnetic_order": "antiferromagnetic"}, "notes_on_the_results": {"notes": ["The Born charges, as means over directions and each element's atoms, are 2.51 for Sr, 4.83 for Fe, 7.41 for Nb and −2.88 for O. A line's dipole needn't follow from the mean Born charges, since their principal values run from −4.87 to −1.86 for O.", "The lowest vibration at Γ, at 18 cm⁻¹, is too near zero to tell whether the crystal would distort."]}, "run_times": {"this_property": ["r²SCAN+U finite-difference Γ-point phonons with their ground state (20 atoms, 75 k-points, spin-polarised): 18 min on 16 vCPUs (Intel Xeon).", "r²SCAN+U single point with Berry-phase polarisation, 31 runs (20 atoms, 90 k-points, spin-polarised): 17 to 53 s each on 16 vCPUs (Intel Xeon), summing to 18 min.", "HSE06 single point (20 atoms, 24 k-points, spin-polarised): 71 s on 16 vCPUs (Intel Xeon).", "HSE06 DFPT permittivity and Born charges with their ground state (20 atoms, 24 k-points, further k-points of its own for the field's response, spin-polarised): 14 min on 32 vCPUs (Intel Xeon).", "Together these used 17 vCPU-hours."]}}